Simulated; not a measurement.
{"formula": "CaCuP4O12", "space_group": "C2/c", "property": "refractive index and optical absorption", "method": {"name": "r²SCAN by independent particles, moved to HSE06's gap, without excitons, local fields, phonons or spin–orbit coupling", "program": "dft", "known_error": "We have no test on magnets, and in our tests on 54 other crystals with direct gaps over 1.2 eV, it missed the refractive index measured below the gap by 3% on average."}, "notes": ["The onsets share the error of HSE06's gap. In our tests on nine magnetic oxides of copper, HSE06's gap was always wider than the measured one, by 1.4 eV on average.", "Coordinates of k are in the reciprocal axes of the conventional cell.", "The remaining notes are on the crystal's structure and ground state.", "r²SCAN can choose the wrong magnetic order, or give one to a crystal that really has none."], "caution": "Some of these results are doubtful; see the notes after them.", "values": {"refractive_index_at_long_wavelengths": 1.58, "electronic_permittivity": 2.48, "refractive_index_at_589_nm": 1.59, "refractive_index_at_589_nm_by_polarisation": {"nearly perpendicular to the bc plane": 1.55, "along b": 1.6, "at 4° from c": 1.61}, "birefringence_at_long_wavelengths": 0.053, "birefringence_at_589_nm": 0.06, "abbe_number": 61, "onset_of_direct_absorption_at_1_per_μm_eV": 4.18, "onset_above_band_gap_eV": 0.03, "onset_of_direct_absorption_at_10_per_μm_eV": 4.79, "direct_absorption_at_589_nm_per_μm": 0, "efficiency_of_an_ideal_solar_cell_0.5_μm_thick_by_direct_absorption_percent": 0.0}, "structure": {"cell": {"a": 12.23, "b": 8.672, "c": 9.71, "beta": 117.7}, "sites": [["Ca", "4e", 0, 0.5538, 0.25], ["Cu", "4c", 0.25, 0.25, 0], ["P", "8f", 0.0063, 0.2182, 0.4704], ["P", "8f", 0.1917, -0.0027, 0.6909], ["O", "8f", 0.0436, 0.3594, 0.4194], ["O", "8f", 0.0488, 0.2327, 0.9206], ["O", "8f", 0.0872, 0.1201, 0.1791], ["O", "8f", 0.1235, 0.1056, 0.5427], ["O", "8f", 0.2146, 0.4074, 0.8391], ["O", "8f", 0.2417, 0.0825, 0.8388]], "relaxed_in": "r²SCAN", "starting_structure": "a calculated one from the Materials Project"}, "ground_state": {"method": "r²SCAN", "program": "dft", "energy_above_hull_meV_per_atom": 12, "magnetic_order": "antiferromagnetic"}, "notes_on_the_results": {"notes": ["Every transition is moved up by 2.99 eV, which makes the least direct gap 4.15 eV, as in HSE06. That is also its band gap.", "The transition across r²SCAN's least direct gap, at the zone-boundary point k = (0.5, 0.5, −0.5), is forbidden or nearly so: its Kane energy 2|p|²/m is under 0.01 eV. No transition at that point up to 3.0 eV higher has a mean Kane energy of 1 eV.", "Some polarisation reaches 1 per μm at 4.16 eV, but from 4.23 to 4.75 eV none does, and only at 5.57 eV do they all. The first polarisation lies along c and the last nearly perpendicular to the bc plane, 83° apart. In between, the strongest absorption falls back to 0.00 per μm, at 4.38 eV.", "Up to 11 eV, the mean ε₂, smoothed, has peaks of 0.67 at 4.8 eV and 0.81 at 5.4 eV.", "The shift exceeds the gap that it corrects, so the strength of the absorption near the edge is uncertain. Where that absorption is strong, the index is uncertain too, even at long wavelengths. In a magnet one shift for all transitions is crude, and those within an ion's own shell, which colour many such crystals, are missing.", "A weaker band lies below the main absorption, and the onset at 1 per μm may be either's.", "The remaining notes are on the crystal's structure and ground state.", "Without a U, the gap in r²SCAN of a compound with moments on an open d shell can be several times too narrow."]}, "run_times": {"this_property": ["HSE06 single point with band energies (36 atoms, 18 k-points, bands at 6 k-points, spin-polarised): 1.7 min on 16 vCPUs (AMD EPYC).", "r²SCAN single point with independent-particle optics, 2 runs (36 atoms, 84 k-points, spin-polarised): 2.2 min (1 k-point for the optics, 56 empty bands) and 52 min (111 empty bands) on 16 vCPUs (AMD EPYC).", "Together these used 15 vCPU-hours."]}}